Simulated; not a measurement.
{"formula": "CaTiN2", "space_group": "Pmmn", "property": "band gap", "method": {"name": "HSE06, without phonons or spin–orbit coupling, but for the values that name the coupling", "program": "dft", "known_error": "In our tests on 150 semiconductors to which it gave 1 to 4 eV, HSE06 missed the measured gap by 0.3 eV on average, and was up to about 1 eV too narrow in ionic ones."}, "values": {"band_gap_eV": 1.84, "gap_type": "direct", "valence_top_at": "Γ", "conduction_bottom_at": "Γ", "least_direct_gap_eV": 1.84, "band_gap_with_spin_orbit_eV": 1.84}, "structure": {"origin_choice": 2, "cell": {"a": 3.633, "b": 3.905, "c": 7.531}, "sites": [["Ca", "2a", 0.25, 0.25, 0.1503], ["Ti", "2a", 0.25, 0.25, 0.5926], ["N", "2a", 0.25, 0.25, 0.8361], ["N", "2b", 0.25, 0.75, 0.5249]], "relaxed_in": "r²SCAN", "starting_structure": "a measured one from the Crystallography Open Database"}, "ground_state": {"method": "r²SCAN", "program": "dft", "energy_above_hull_meV_per_atom": 0, "band_gap_eV": 1.09, "magnetic_order": "none"}, "notes_on_the_results": {"notes": ["Spin–orbit coupling doesn't change the gap in r²SCAN on this structure, and so is taken not to change HSE06's."]}, "run_times": {"this_property": ["HSE06 single point with band energies (8 atoms, 128 k-points, bands at 2 k-points): 19 s on 16 vCPUs (AMD EPYC).", "r²SCAN+SOC single point with band energies (8 atoms, 100 k-points, with a search for the band edges): 23 s on 16 vCPUs (AMD EPYC).", "Together these used 11 vCPU-minutes.", "Of these, the runs added for a study of the band edges with spin–orbit coupling used 6.1 vCPU-minutes."]}}